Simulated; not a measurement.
{"formula": "BaSrLaWO6", "space_group": "P-1", "property": "refractive index and optical absorption", "method": {"name": "r²SCAN+U by independent particles, moved to HSE06's gap, without excitons, local fields, phonons or spin–orbit coupling", "program": "dft", "known_error": "We have no test on magnets, and in our tests on 54 other crystals with direct gaps over 1.2 eV, it missed the refractive index measured below the gap by 3% on average."}, "notes": ["In a magnet one shift for all transitions is crude, and those within an ion's own shell, which colour many such crystals, are missing. If p, d or f levels of W form a band edge, spin–orbit coupling mixes them, which can brighten a weak or forbidden transition, though not one that parity forbids. r²SCAN+U misplaces the f levels of La, so the transitions from or to them are unreliable.", "Spin–orbit coupling, which is left out, may change the gap and this spectrum.", "The onsets share the error of HSE06's gap. In our one test on a magnet of a 4d or 5d metal HSE06's gap was about 2 eV wider than the measured one, and in 44 magnetic insulators of 3d metals it missed by 0.7 eV on average.", "Coordinates of k are in the reciprocal axes of the conventional cell.", "The remaining notes are on the crystal's structure and ground state.", "The gap in r²SCAN+U may be too narrow, but a U on Mo or W can also open a gap in a crystal that is really a metal.", "The magnetic orders were compared without spin–orbit coupling, which is strong on W, and can change which is lowest.", "r²SCAN+U can choose the wrong magnetic order, or give one to a crystal that really has none.", "A U can give moments to a compound with one d electron that really has none, as it does the metal SrVO₃, and VO₂, whose ions really pair."], "caution": "Some of these results are doubtful; see the notes after them.", "structure": {"cell": {"a": 5.998, "b": 6.035, "c": 8.593, "alpha": 90.15, "beta": 89.69, "gamma": 89.9}, "sites": [["Ba", "2i", 0.0035, 0.528, 0.7523], ["Sr", "2i", 0.4968, 0.0356, 0.7474], ["La", "1a", 0, 0, 0], ["La", "1h", 0.5, 0.5, 0.5], ["W", "1b", 0, 0, 0.5], ["W", "1e", 0.5, 0.5, 0], ["O", "2i", 0.0833, 0.0021, 0.2705], ["O", "2i", 0.1787, 0.2607, 0.5322], ["O", "2i", 0.2283, 0.3102, 0.9703], ["O", "2i", 0.2748, 0.8159, 0.5455], ["O", "2i", 0.3284, 0.7641, 0.9533], ["O", "2i", 0.4399, 0.5431, 0.2298]], "relaxed_in": "r²SCAN+U (U = 3 eV on W)", "starting_structure": "a calculated one from the Materials Project"}, "values": {"refractive_index_at_long_wavelengths": 2.19, "electronic_permittivity": 4.79, "refractive_index_at_589_nm": 2.02, "refractive_index_at_589_nm_by_polarisation": {"at 8° from c": 1.92, "at 41° from a": 2.05, "at 42° from b": 2.08}, "birefringence_at_long_wavelengths": 0.05, "birefringence_at_589_nm": 0.152, "abbe_number": null, "onset_of_direct_absorption_at_1_per_μm_eV": 1.6, "onset_above_band_gap_eV": 0.48, "onset_of_direct_absorption_at_10_per_μm_eV": 1.72, "direct_absorption_at_589_nm_per_μm": 0.61, "efficiency_of_an_ideal_solar_cell_0.5_μm_thick_by_direct_absorption_percent": 12.8}, "ground_state": {"method": "r²SCAN+U", "program": "dft", "energy_above_hull_meV_per_atom": 78, "magnetic_order": "ferromagnetic", "kind_of_order_is_decided_in_this_method": false}, "notes_on_the_results": {"notes": ["Every transition is moved down by 0.12 eV, which makes the least direct gap 1.26 eV, as in HSE06. The band gap in HSE06 is 1.12 eV, and without phonons nothing is absorbed between the two.", "The transition across r²SCAN+U's least direct gap, at the zone-boundary point k = (0, 0, 0.5), is weak: its Kane energy 2|p|²/m is 0.05 eV, as a mean over polarisations. Several states lie at each end, and the Kane energy is summed over those at one end. The first transition at that point whose mean Kane energy is 1 eV or more lies 2.89 eV higher.", "Direct absorption that is under 1 per μm, but can still matter in a thick piece, begins at the least direct gap of 1.26 eV.", "The polarisations' onsets lie close together: their spread, from where one reaches 1 per μm to where all do, is 0.05 eV.", "Up to 8 eV, the mean ε₂, smoothed by 0.1 eV, has peaks of 2.0 at 1.8 eV, 4.4 at 5.1 eV and 4.7 at 6.5 eV.", "Light of 589 nm lies above the direct gap, so the index there is the real part of a complex one, which we haven't tested and which can change fast with the wavelength. The mean index rises by 0.3215 from 656 to 486 nm, for an Abbe number of 3.2, which doesn't count, since the crystal absorbs at or near those wavelengths.", "Sunlight (AM1.5G) offers 43.6 mA/cm² above the band gap of 1.12 eV, of which a film 500 nm thick on a mirror, with no reflection at its front, absorbs 17.2 by direct transitions. With only the radiative loss of a perfect absorber with that gap, a film's efficiency would be 12.8%.", "HSE06 can hold up moments and open a false gap in a compound of a 4d or 5d metal that is really a metal, as many ruthenates and molybdates are.", "The remaining notes are on the crystal's structure and ground state.", "The lowest calculated mixture of competing phases rests on the fitted energy of W, with which that metal's compounds are usually off by 0.1 eV for each of its atoms, and seldom by over 0.3. Alloys and other metal-rich compounds of W are left out in r²SCAN+U, and one of them might lower the mixture.", "The magnetic order is undecided, since the lowest states are too close to rank with confidence.", "The gap depends on the order: in r²SCAN+U and on the same k-points, another state, with opposed spins and no net moment, has a gap that is 0.19 eV wider."]}, "run_times": {"this_property": ["HSE06 single point with band energies, 2 runs (20 atoms, 24 k-points, bands at 6 k-points, spin-polarised): 71 to 76 s each on 16 vCPUs (AMD EPYC).", "PBEsol+U single point (20 atoms, 8 k-points, spin-polarised): 12 s on 4 vCPUs (AMD EPYC).", "PBEsol+U search for the lowest filling of the orbitals (20 atoms, 8 k-points, spin-polarised, light settings): 2.3 min on 4 vCPUs (Intel Xeon Platinum 8375C).", "PBEsol+U single point (20 atoms, 8 k-points, spin-polarised): 17 s on 4 vCPUs (Intel Xeon Platinum 8488C).", "r²SCAN+U single point with independent-particle optics (20 atoms, 144 k-points, 201 bands, k·p interpolation between the k-points, spin-polarised): 1.9 min on 16 vCPUs (AMD EPYC).", "r²SCAN+U single point with independent-particle optics (20 atoms, 144 k-points, 1 k-point for the optics, 81 empty bands, spin-polarised): 1.7 min on 16 vCPUs (AMD EPYC).", "Together these used 1.8 vCPU-hours."]}}